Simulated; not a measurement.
{"formula": "RbVOF3", "space_group": "Pbam", "property": "infrared spectrum", "method": {"name": "r²SCAN+U (U = 1 eV on V), from the harmonic vibrations at Γ and the Born charges, with those charges from Berry phases, and with the electronic permittivity in HSE06", "program": "dft", "known_error": "In our tests of r²SCAN on 200 measured infrared and Raman lines of 41 crystals, half of the frequencies were within 1.6% and nine in ten within 7%, soft ones worst, but no intensity was compared with a measurement; none of those tests was on a magnet."}, "notes": ["In our tests HSE06's electronic permittivity was 5% below the measured one in MnO, and 7 to 25% below PBEsol+U's in four oxides.", "By symmetry, the optical modes are 12Ag + 12B1g + 6B2g + 6B3g, seen in Raman spectra alone; 5B1u + 11B2u + 11B3u, seen in infrared spectra alone; and 6Au, seen in neither.", "Only a few kinds of bond are examined in naming a mode's motion, so it may also stretch others.", "The magnetic order has less symmetry than the atoms, and the modes are averaged over its domains, so any splitting that it causes is left out.", "The lines are at their harmonic, transverse frequencies. Stability away from Γ wasn't calculated. Intensities are areas, averaged over directions and for a mole of the formula as it's written. A relative one has the largest as 100, and is null where symmetry forbids the line. Brackets give the direction of the field that is absorbed. Only the main shares of the kinetic energy are given.", "The remaining notes are on the crystal's structure and ground state.", "In our tests on five chlorides and bromides, the gap in r²SCAN with a U was up to 1.5 eV too narrow. We have tested no fluoride, whose gap may be several eV too narrow.", "r²SCAN+U can choose the wrong magnetic order, or give one to a crystal that really has none.", "A U can give moments to a compound with one d electron that really has none, as it does the metal SrVO₃, and VO₂, whose ions really pair."], "caution": "Some of these results are doubtful; see the notes after them.", "values": {"infrared_active_lines": 27, "strongest_line_cm-1": 1014, "its_intensity_km_per_mol": 455, "total_intensity_km_per_mol": 1914, "highest_polar_longitudinal_frequency_cm-1": 1063, "lines": [{"frequency_cm-1": 38, "symmetry": "Au", "relative_intensity": null, "raman_active": false, "kinetic_energy": "Rb 39%, F 26%, V 25%"}, {"frequency_cm-1": 39, "symmetry": "B2u (∥ b)", "relative_intensity": 0, "raman_active": false, "kinetic_energy": "Rb 32%, F 29%, V 29%"}, {"frequency_cm-1": 44, "symmetry": "Ag", "relative_intensity": null, "raman_active": true, "kinetic_energy": "Rb 62%, F 16%, V 16%"}, {"frequency_cm-1": 48, "symmetry": "B1g", "relative_intensity": null, "raman_active": true, "kinetic_energy": "F 32%, V 28%, O 21%"}, {"frequency_cm-1": 56, "symmetry": "B2g", "relative_intensity": null, "raman_active": true, "kinetic_energy": "Rb 78%"}, {"frequency_cm-1": 63, "symmetry": "B3u (∥ a)", "relative_intensity": 0, "raman_active": false, "kinetic_energy": "Rb 75%"}, {"frequency_cm-1": 63, "symmetry": "B3g", "relative_intensity": null, "raman_active": true, "kinetic_energy": "Rb 94%"}, {"frequency_cm-1": 67, "symmetry": "Ag", "relative_intensity": null, "raman_active": true, "kinetic_energy": "Rb 78%"}, {"frequency_cm-1": 74, "symmetry": "B1g", "relative_intensity": null, "raman_active": true, "kinetic_energy": "Rb 87%"}, {"frequency_cm-1": 80, "symmetry": "B2u (∥ b)", "relative_intensity": 7, "raman_active": false, "kinetic_energy": "Rb 53%, F 22%, V 16%"}, {"frequency_cm-1": 81, "symmetry": "Au", "relative_intensity": null, "raman_active": false, "kinetic_energy": "Rb 60%, F 19%, V 18%"}, {"frequency_cm-1": 83, "symmetry": "B3u (∥ a)", "relative_intensity": 3, "raman_active": false, "kinetic_energy": "F 38%, V 31%, Rb 26%"}, {"frequency_cm-1": 90, "symmetry": "Ag", "relative_intensity": null, "raman_active": true, "kinetic_energy": "Rb 55%, F 20%"}, {"frequency_cm-1": 94, "symmetry": "B1u (∥ c)", "relative_intensity": 5, "raman_active": false, "kinetic_energy": "Rb 59%, V 19%, F 17%"}, {"frequency_cm-1": 95, "symmetry": "B3g", "relative_intensity": null, "raman_active": true, "kinetic_energy": "V 44%, F 39%", "motion": "shifts VO groups"}, {"frequency_cm-1": 97, "symmetry": "B1g", "relative_intensity": null, "raman_active": true, "kinetic_energy": "Rb 86%"}, {"frequency_cm-1": 99, "symmetry": "B2u (∥ b)", "relative_intensity": 2, "raman_active": false, "kinetic_energy": "Rb 70%"}, {"frequency_cm-1": 102, "symmetry": "B3u (∥ a)", "relative_intensity": 7, "raman_active": false, "kinetic_energy": "Rb 56%, F 25%, V 16%"}, {"frequency_cm-1": 104, "symmetry": "B2g", "relative_intensity": null, "raman_active": true, "kinetic_energy": "V 38%, F 32%, Rb 20%"}, {"frequency_cm-1": 143, "symmetry": "Ag", "relative_intensity": null, "raman_active": true, "kinetic_energy": "F 57%, O 25%, V 16%"}, {"frequency_cm-1": 145, "symmetry": "B3u (∥ a)", "relative_intensity": 0, "raman_active": false, "kinetic_energy": "F 50%, O 47%"}, {"frequency_cm-1": 149, "symmetry": "B2u (∥ b)", "relative_intensity": 0, "raman_active": false, "kinetic_energy": "F 57%, O 38%"}, {"frequency_cm-1": 157, "symmetry": "B1g", "relative_intensity": null, "raman_active": true, "kinetic_energy": "F 48%, O 30%, V 18%"}, {"frequency_cm-1": 173, "symmetry": "B1g", "relative_intensity": null, "raman_active": true, "kinetic_energy": "F 62%, V 31%"}, {"frequency_cm-1": 174, "symmetry": "Ag", "relative_intensity": null, "raman_active": true, "kinetic_energy": "F 58%, V 32%"}, {"frequency_cm-1": 183, "symmetry": "B2g", "relative_intensity": null, "raman_active": true, "kinetic_energy": "F 56%, O 43%"}, {"frequency_cm-1": 185, "symmetry": "B3g", "relative_intensity": null, "raman_active": true, "kinetic_energy": "F 59%, O 38%"}, {"frequency_cm-1": 190, "symmetry": "B1u (∥ c)", "relative_intensity": 0, "raman_active": false, "kinetic_energy": "F 70%, O 30%"}, {"frequency_cm-1": 193, "symmetry": "Au", "relative_intensity": null, "raman_active": false, "kinetic_energy": "F 75%, O 23%"}, {"frequency_cm-1": 204, "symmetry": "B2g", "relative_intensity": null, "raman_active": true, "kinetic_energy": "F 87%"}, {"frequency_cm-1": 206, "symmetry": "B3g", "relative_intensity": null, "raman_active": true, "kinetic_energy": "F 84%"}, {"frequency_cm-1": 209, "symmetry": "B3u (∥ a)", "relative_intensity": 0, "raman_active": false, "kinetic_energy": "F 85%"}, {"frequency_cm-1": 212, "symmetry": "B2u (∥ b)", "relative_intensity": 1, "raman_active": false, "kinetic_energy": "F 91%"}, {"frequency_cm-1": 217, "symmetry": "Au", "relative_intensity": null, "raman_active": false, "kinetic_energy": "F 53%, O 47%"}, {"frequency_cm-1": 218, "symmetry": "B1u (∥ c)", "relative_intensity": 0, "raman_active": false, "kinetic_energy": "F 60%, O 40%"}, {"frequency_cm-1": 223, "symmetry": "Ag", "relative_intensity": null, "raman_active": true, "kinetic_energy": "F 67%, O 31%"}, {"frequency_cm-1": 232, "symmetry": "B1g", "relative_intensity": null, "raman_active": true, "kinetic_energy": "F 76%, O 20%"}, {"frequency_cm-1": 242, "symmetry": "B3u (∥ a)", "relative_intensity": 4, "raman_active": false, "kinetic_energy": "F 96%"}, {"frequency_cm-1": 243, "symmetry": "B2u (∥ b)", "relative_intensity": 1, "raman_active": false, "kinetic_energy": "F 97%"}, {"frequency_cm-1": 258, "symmetry": "Ag", "relative_intensity": null, "raman_active": true, "kinetic_energy": "F 79%, V 17%"}, {"frequency_cm-1": 260, "symmetry": "B1g", "relative_intensity": null, "raman_active": true, "kinetic_energy": "F 77%, V 19%"}, {"frequency_cm-1": 277, "symmetry": "B3g", "relative_intensity": null, "raman_active": true, "kinetic_energy": "F 34%, O 33%, V 33%", "motion": "turns VO groups"}, {"frequency_cm-1": 279, "symmetry": "B2g", "relative_intensity": null, "raman_active": true, "kinetic_energy": "F 35%, O 33%, V 32%", "motion": "turns VO groups"}, {"frequency_cm-1": 292, "symmetry": "Au", "relative_intensity": null, "raman_active": false, "kinetic_energy": "F 44%, V 40%, O 16%"}, {"frequency_cm-1": 293, "symmetry": "B1u (∥ c)", "relative_intensity": 47, "raman_active": false, "kinetic_energy": "F 43%, V 39%, O 17%"}, {"frequency_cm-1": 300, "symmetry": "B3u (∥ a)", "relative_intensity": 0, "raman_active": false, "kinetic_energy": "F 60%, O 30%"}, {"frequency_cm-1": 303, "symmetry": "B2u (∥ b)", "relative_intensity": 7, "raman_active": false, "kinetic_energy": "F 54%, O 26%, V 20%"}, {"frequency_cm-1": 307, "symmetry": "B3u (∥ a)", "relative_intensity": 10, "raman_active": false, "kinetic_energy": "F 63%, V 28%"}, {"frequency_cm-1": 314, "symmetry": "B2u (∥ b)", "relative_intensity": 2, "raman_active": false, "kinetic_energy": "F 61%, V 25%"}, {"frequency_cm-1": 321, "symmetry": "Ag", "relative_intensity": null, "raman_active": true, "kinetic_energy": "F 55%, O 24%, V 21%"}, {"frequency_cm-1": 327, "symmetry": "B1g", "relative_intensity": null, "raman_active": true, "kinetic_energy": "F 52%, O 28%, V 20%"}, {"frequency_cm-1": 354, "symmetry": "Ag", "relative_intensity": null, "raman_active": true, "kinetic_energy": "F 88%"}, {"frequency_cm-1": 355, "symmetry": "B1g", "relative_intensity": null, "raman_active": true, "kinetic_energy": "F 89%"}, {"frequency_cm-1": 479, "symmetry": "Ag", "relative_intensity": null, "raman_active": true, "kinetic_energy": "F 88%", "motion": "stretches V–F"}, {"frequency_cm-1": 483, "symmetry": "B1g", "relative_intensity": null, "raman_active": true, "kinetic_energy": "F 86%", "motion": "stretches V–F"}, {"frequency_cm-1": 501, "symmetry": "B3g", "relative_intensity": null, "raman_active": true, "kinetic_energy": "F 81%, V 18%", "motion": "stretches V–F"}, {"frequency_cm-1": 501, "symmetry": "B2g", "relative_intensity": null, "raman_active": true, "kinetic_energy": "F 81%, V 18%", "motion": "stretches V–F"}, {"frequency_cm-1": 502, "symmetry": "B2u (∥ b)", "relative_intensity": 35, "raman_active": false, "kinetic_energy": "F 82%, V 17%", "motion": "stretches V–F"}, {"frequency_cm-1": 503, "symmetry": "Au", "relative_intensity": null, "raman_active": false, "kinetic_energy": "F 83%, V 17%", "motion": "stretches V–F"}, {"frequency_cm-1": 503, "symmetry": "B1u (∥ c)", "relative_intensity": 98, "raman_active": false, "kinetic_energy": "F 83%, V 17%", "motion": "stretches V–F"}, {"frequency_cm-1": 503, "symmetry": "B3u (∥ a)", "relative_intensity": 19, "raman_active": false, "kinetic_energy": "F 91%", "motion": "stretches V–F"}, {"frequency_cm-1": 537, "symmetry": "B2u (∥ b)", "relative_intensity": 58, "raman_active": false, "kinetic_energy": "F 64%, V 34%", "motion": "stretches V–F"}, {"frequency_cm-1": 546, "symmetry": "Ag", "relative_intensity": null, "raman_active": true, "kinetic_energy": "F 60%, V 39%", "motion": "stretches V–F"}, {"frequency_cm-1": 572, "symmetry": "B1g", "relative_intensity": null, "raman_active": true, "kinetic_energy": "F 64%, V 36%", "motion": "stretches V–F"}, {"frequency_cm-1": 602, "symmetry": "B3u (∥ a)", "relative_intensity": 6, "raman_active": false, "kinetic_energy": "F 53%, V 46%", "motion": "stretches V–F"}, {"frequency_cm-1": 1014, "symmetry": "B3u (∥ a)", "relative_intensity": 100, "raman_active": false, "kinetic_energy": "O 77%, V 23%", "motion": "stretches V–O"}, {"frequency_cm-1": 1015, "symmetry": "B2u (∥ b)", "relative_intensity": 6, "raman_active": false, "kinetic_energy": "O 77%, V 23%", "motion": "stretches V–O"}, {"frequency_cm-1": 1028, "symmetry": "Ag", "relative_intensity": null, "raman_active": true, "kinetic_energy": "O 75%, V 24%", "motion": "stretches V–O"}, {"frequency_cm-1": 1033, "symmetry": "B1g", "relative_intensity": null, "raman_active": true, "kinetic_energy": "O 75%, V 24%", "motion": "stretches V–O"}]}, "structure": {"cell": {"a": 6.746, "b": 14.847, "c": 3.87}, "sites": [["Rb", "4g", 0.193, 0.1682, 0], ["V", "4h", 0.1569, 0.4127, 0.5], ["O", "4h", 0.1114, 0.891, 0.5], ["F", "4g", 0.1101, 0.4145, 0], ["F", "4h", 0.0325, 0.2985, 0.5], ["F", "4h", 0.1553, 0.5438, 0.5]], "relaxed_in": "r²SCAN+U (U = 1 eV on V)", "starting_structure": "a calculated one from the Materials Project"}, "ground_state": {"method": "r²SCAN+U", "program": "dft", "energy_above_hull_meV_per_atom": 3, "magnetic_order": "antiferromagnetic"}, "notes_on_the_results": {"notes": ["The second strongest line, at 503 cm⁻¹, is 98% as strong as the strongest, so a small error could make them change places.", "The Born charges, as means over directions and each element's atoms, are 1.30 for Rb, 3.41 for V, −1.24 for O and −1.16 for F. A line's dipole needn't follow from the mean Born charges, since their principal values run from −2.22 to −0.68 for O and from −2.51 to −0.49 for F."]}, "run_times": {"this_property": ["r²SCAN+U finite-difference Γ-point phonons with their ground state (48 atoms, 24 k-points, spin-polarised): 27 min on 16 vCPUs (AMD EPYC).", "r²SCAN+U single point with Berry-phase polarisation, 49 runs (48 atoms, 32 k-points, spin-polarised): 30 s to 3.7 min each on 16 vCPUs, summing to 56 min.", "HSE06 single point (48 atoms, 12 k-points, spin-polarised): 26 min on 16 vCPUs (AMD EPYC).", "HSE06 DFPT permittivity and Born charges with their ground state (48 atoms, 12 k-points, further k-points of its own for the field's response, spin-polarised): 14 min on 32 vCPUs (AMD EPYC).", "Together these used 37 vCPU-hours."]}}